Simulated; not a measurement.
{"title": "Selective deposition: MoCl₅ [molybdenum pentachloride] on a layer of the inhibitor SiMe₂(NMe₂)₂ [bis(dimethylamino)dimethylsilane] on bare Co(0001)", "layer": {"each_molecule_binds_by": "SiMe₂(NMe₂)₂ → SiC₆H₁₇N₂* + ½ H₂", "molecules_in_the_full_cell": 1, "molecules_per_nm2": 0.7, "note": "The layer is taken as given here, whether or not it would form and last at a process's temperature."}, "notation": "A star marks what is bound to the surface, and an inhibitor's group is written as its formula in square brackets.", "series": [{"series": "Selective deposition: MoCl₅ [molybdenum pentachloride] on a layer of SiMe₂(NMe₂)₂ [bis(dimethylamino)dimethylsilane] on each surface", "what_changes": "the surface"}, {"series": "Selective deposition: each precursor on a layer of SiMe₂(NMe₂)₂ [bis(dimethylamino)dimethylsilane] on bare Co(0001)", "what_changes": "the precursor"}, {"series": "Selective deposition: MoCl₅ [molybdenum pentachloride] on a layer of each inhibitor on bare Co(0001)", "what_changes": "the inhibitor"}], "method": {"slab": "The slab was cut from the bulk crystal, with 4 atomic layers. The lowest 2 are held at the bulk's places. Its pattern was then repeated in a wider cell. Learned potentials proposed the layer's packing. For this record DFT relaxed all but the 56 held atoms of the slab's 138 (Co₁₁₂SiC₆H₁₇N₂), in a periodic cell of 13.03 by 13.03 Å at 120° (1.47 nm²) that is 25 Å high.", "dft": "Plane-wave PAW DFT, with a cutoff of 510 eV (around which the plane waves fade out), a 2×2 mesh of k-points shifted from Γ by 0.5 and 0.5 of a step, Gaussian smearing of 0.2 eV and a dipole correction. Each gas is one molecule in a box, at the same cutoff. Structures were converged on r²SCAN+rVV10's own forces, to 0.05 eV/Å, or at worst 0.1, unless a doubt says otherwise, by our optimiser, in which a learned potential only chooses the next point. Each energy is then a single point with a search for lower electronic states, magnetic ones included. That search keeps the slab's magnetic order. The values in optB88-vdW and rev-vdW-DF2 are such single points on r²SCAN+rVV10's structures, and not those methods' own minima or saddles.", "search": "The structures were proposed by the potential PET-OMat (PET-OMat-S 1.0, learned from PBE with spin), with D3(BJ) added. For binding, the whole precursor was dropped on the layer from up to 32 starts, and the lowest were briefly annealed with the layer. A reaction's own start counts as bound too, unless the potential's way in to it has a hump that would hinder it. A lower start behind such a hump is noted, or listed as a reaction if it binds by over 1.8 eV. Each search's energies count from the lowest, in DFT, of a few forms of the layer alone, among them any lower one that it had itself made. These reactions were searched, unless a note says otherwise: the sort that is fastest on the clean face and up to two others, at the roomiest places that the layer leaves, and the likeliest of a few sorts of attack on the inhibitor. For each, the precursor was lowered into the layer from up to 32 starts, held with its bonds half made, and annealed. The lowest structures were climbed to saddles, or scanned along those bonds. Where the top was low, the precursor was also drawn back out by stages, to look for a higher point on its way in. DFT then converged the best path's top and its products, but didn't follow the path between them. A saddle has a negative curvature in DFT along the reacting bonds, and may have soft unstable motions besides. Where none was reached, the top is a structure that springs held, without the springs' energy, which can lie above or below the true saddle. Where the way in has a top too, the values are for the one whose free energy at 500 K is estimated to be higher, and each rate takes whichever is higher by its own method and temperature. A second learned potential also annealed some of the best structures, and its structure is used where DFT found that clearly lower. A lower pose or path, or another reaction altogether, may exist.", "states": "All of these are r²SCAN+rVV10's, unless a key names another method. An atom's number is its place in the cell, and a bonded neighbour is any atom within about 1.3 times the sum of the covalent radii, which at a saddle can be a mere contact. Energies count from the surface before the step, with any arriving gas far away. Atoms' moments are Hirshfeld's. The dipole is the whole cell's, and is positive where its positive end is on top. The room above a site is the mean distance to the inhibitors' nearest heavy atom from points 1.5, 3 and 4.5 Å above it, each counted up to 6 Å. Positions are those of the precursor and the atoms that hold it, with the vacuum along +z.", "rates": "Rates are by transition-state theory, from each named method's energies on r²SCAN+rVV10's structures, with a value for each temperature. The spread is the range of the methods' logarithms. rev-vdW-DF2 and optB88-vdW are close kin, so their agreement shows little. Gases are ideal, with their translation, rigid rotation, symmetry number and spin. Vibrations from the clean face are r²SCAN+rVV10's harmonic ones for the same sort of state without the inhibitor, so they leave out any entropy that crowding takes. Estimated vibrations come from a rule of ours, which turns a gas's rigid motions into soft vibrations and is fitted to calculated ones, so their prefactors are only typical ones. On 919 calculated states, most of them outside that fit, it misses the free energy's thermal part by 12% on average (about 13-fold in a rate at 280 °C), and by far more with bulky ligands, so it's shifted to match a like calculated state where there is one. Every site is taken to cover 0.2 nm², to match the calculated one, to ignore its neighbours and to trap each molecule that strikes it while it's empty. Desorption follows from that by detailed balance. “At once” marks a constant over kT/h, about 10¹³ s⁻¹, where this theory fails and no spread is given. A reaction's rate is how fast an unreacted site is converted for good, if that were its only reaction. A product can fall back until its by-product leaves, or until a further step uses it up, which is assumed to take a second. Only the time that a site spends unreacted is counted, so a rate can exceed that step's. A reaction with no barrier, whose product lies below the bound molecule, is taken straight from the gas, with no wait as that molecule, so its rate is an upper limit. The rate includes the wait for a molecule, so it can't exceed the collisions, and methods that all reach that limit may still differ on the barrier. Tunnelling, other conformers and a weakly bound molecule's free gliding are left out, so the spread isn't the whole error. These are single steps on an ideal face, and not rates of growth."}, "known_errors": ["This method's transition states missed our check against measurements: r²SCAN+rVV10 put 18 of 19, mostly of small molecules on silicon and metals, lower against the gas than experiments do, and was off by 0.38 eV on average (76% of their mean size, or 3.7 decades in a rate at 250 °C), and rev-vdW-DF2 by 0.30 eV (59%). A second check judged r²SCAN+rVV10's mean errors by pass marks that we fixed beforehand. Its measurements are mostly of small molecules, and its desorptions mostly of weakly bound ones, near 200 K. The 55 free-energy barriers to desorption from metals were 22% off, mostly too high, which passes, but is no better than guessing one value for all (rev-vdW-DF2 was 30% off, mostly too low, and misses). Without Au and Ag r²SCAN+rVV10's error is 32%, which would miss. The 31 on bare oxides and graphite were 18% off, which passes (rev-vdW-DF2 was 29% off, and misses). The 20 prefactors of desorption were 1.5 decades off, mostly too high, which only just passes, but is no better than guessing one value for all. The 16 free-energy barriers to a first reaction on metals were 26% off, mostly too low, which misses (rev-vdW-DF2 was 26% off, mostly too low, and misses). The 14 free-energy barriers to a layer's decomposition on metals were 51% off, mostly too high, which misses, and is no better than guessing one value for all (rev-vdW-DF2 was 50% off, and misses). The worst was four times too high, in a perfect layer that left its fragments no free site, and 3 more layers gave no value. The 10 chances that a precursor reacts at a collision were 4.2 decades off, too high in 8, which misses, and is no better than guessing one value for all (rev-vdW-DF2 was 4.0 decades off, too high in 8, and misses). About half of those references are our estimates from the dose that saturates a face, whereas the calculation is for its best site. The 12 chances that H₂ or CH₄ reacts at a collision with a metal were 1.6 decades off, too high in 12, which passes (rev-vdW-DF2 was 1.0 decades off, too high in 10, and passes). The 43 full layers' densities were 27% off, which misses. On metals the outcome was right for 42 of 43 molecules that react on heating, and 18 of 27 that leave whole, which misses. Another 5 of its slowest cases hadn't ended. No rate was checked for a precursor of Mo, Ru or Hf, on a native oxide, or for any precursor on a layer.", "The layer is one packing in a small periodic cell, on an ideal slab, and a missing molecule repeats in every cell. A real layer has a range of gaps, and boundaries and dirt, and can spread aside to make room. A co-reactant can also change it, as by hydrolysing a silane's remaining ligands. So these numbers don't say whether a real film grows. No barrier in a layer has been checked against a measurement.", "Forty cases on layers were searched again, from another seed and with twice the effort. In r²SCAN+rVV10, 76 bound states moved by 0.06 eV on average (5% of the binding), and three were lower by 0.2 to 0.9 eV. 126 reactions' tops moved by 0.15 eV (13% of their mean distance from the gas's level): 12 were lower by 0.2 to 1.3 eV, and 14 higher by 0.2 to 1.0. So the fastest rate at 250 °C moved over a hundredfold on 17 of 75 faces. Both searches share their potentials and their rules for sites, and can miss the same path.", "Outside the rates, energies are electronic ones, extrapolated to no smearing, with no zero-point, thermal or entropy terms and no spin–orbit coupling. They hold for this slab and coverage, and the slab's size wasn't varied for this case.", "These are calculated steps on ideal slabs, and no forecast of whether or where a film grows, even where the methods agree. A rule that we built on such steps called 22 of 50 published cases of selective deposition rightly (44%), where always saying “no selectivity” gets 25."], "on_the_full_layer": {"the_layer_alone": {"room_above_the_roomiest_site_Å": 5.0, "moments_muB": {"cell": 200.21}, "work_function_eV": 3.71, "cell's_moment_by_method_muB": {"r²SCAN+rVV10": 200.2, "rev-vdW-DF2": 185.6, "optB88-vdW": 184.9}, "dipole_e_Å": 1.17}, "binding": {"doubts": ["Some of these results are doubtful; see the notes after them."], "value": {"quantity": "adsorption energy of the whole precursor, which is negative where it binds", "eV": {"r²SCAN+rVV10": -4.81, "optB88-vdW": -4.13, "rev-vdW-DF2": -4.12}, "agreement": "The slab's 3 methods with dispersion agree on the sign, and span 0.69 eV, or 14% of r²SCAN+rVV10's value."}, "held_by": "bonding of its Mo to the face's Co and bonding of its Cl to the face's Co", "shortest_distances_Å": {"its Cl to the face's Co": 2.35, "its Mo to the face's Co": 2.43}, "height_of_its_Mo_above_the_undisturbed_layer's_highest_heavy_atom_Å": -2.5, "bader_charge_of_the_bound_molecule_e": -1.61, "notes": ["optB88-vdW's values are less sure, since the program warned of the bound precursor (lower energy magnetic state).", "rev-vdW-DF2's values are less sure, since the program warned of the bound precursor (lower energy magnetic state)."], "notes_on_the_results": {"doubts": ["The search moved inhibitors by up to 2.1 Å across the face, and the energies include that. No barrier to those moves was calculated, so the layer may block more than this shows."]}}, "reactions": [{"sort": "scission of its Mo–Cl bond", "equation": "MoCl₅ → MoCl₄* + Cl*", "outcome": "DFT converged a saddle, which in the learned potential leads from the whole precursor to the products. On the way in between the inhibitors, the potential found no hump that lay above both its own top of the reaction and a level 1.1 eV under the gas.", "doubts": ["Some of these results are doubtful; see the notes after them."], "values": [{"quantity": "energy of the saddle, from the layer and the gas apart", "eV": {"r²SCAN+rVV10": -4.81, "optB88-vdW": -4.22, "rev-vdW-DF2": -4.17}, "agreement": "The slab's 3 methods with dispersion agree on the sign, and span 0.64 eV, or 13% of r²SCAN+rVV10's value."}, {"quantity": "barrier, from the bound precursor to the saddle", "eV": {"r²SCAN+rVV10": 0.0, "optB88-vdW": -0.1, "rev-vdW-DF2": -0.06}, "agreement": "The slab's 3 methods with dispersion span 0.10 eV."}, {"quantity": "reaction energy with all the products on the surface, from the layer and the gas apart", "eV": {"r²SCAN+rVV10": -5.76, "optB88-vdW": -4.92, "rev-vdW-DF2": -4.91}, "agreement": "The slab's 3 methods with dispersion agree on the sign, and span 0.85 eV, or 15% of r²SCAN+rVV10's value."}], "states": [{"state": "the reaction's top", "energy_eV": -4.81, "lengths_Å": {"Mo139–Cl140": 2.97, "Cl140–Co85": 2.35}, "height_of_its_Mo_above_the_undisturbed_layer's_highest_heavy_atom_Å": -2.4, "bonded_neighbours_Å": {"Co85": "Cl140 2.35, 9 Co at 2.42 to 2.52, Mo139 2.68", "Mo139": "Cl141 2.33, Cl143 2.33, Cl144 2.45, Cl140 2.97, Co88 2.36, Co85 2.68, Co87 2.82", "Cl140": "Co85 2.35, Co109 2.42, Co105 2.44, Mo139 2.97"}, "bader_charges_e": {"Co85": 0.06, "Mo139": 1.27, "Cl140": -0.59}, "moments_muB": {"cell": 202.1, "Co85": 1.75, "Mo139": 1.17, "Cl140": 0.07}, "work_function_eV": 4.34, "dipole_e_Å": 0.66}, {"state": "the products on the surface", "energy_eV": -5.76, "lengths_Å": {"Mo139–Cl140": 5.34, "Cl140–Co85": 3.47}, "height_of_its_Mo_above_the_undisturbed_layer's_highest_heavy_atom_Å": -2.6, "bonded_neighbours_Å": {"Co85": "9 Co at 2.45 to 2.52, Cl143 2.54, Mo139 3.14", "Mo139": "Co88 2.21, Co106 3.01, Co102 3.10, Co91 3.11, Co85 3.14, Cl143 2.38, Cl144 2.40, Cl141 2.45, Cl142 2.50", "Cl140": "Co104 2.31, Co105 2.36, Co109 2.40"}, "bader_charges_e": {"Co85": 0.15, "Mo139": 1.25, "Cl140": -0.58}, "moments_muB": {"cell": 202.59, "Co85": 1.85, "Mo139": 1.2, "Cl140": 0.09}, "work_function_eV": 4.0, "dipole_e_Å": 0.94}], "notes_on_the_results": {"doubts": ["Bonds that the equation doesn't show have changed in the reaction's top (Mo139–Cl142 parted), and its energy includes that."]}}, {"sort": "the reaction of a pose as DFT relaxed it", "equation": "MoCl₅ → its products* (Mo–Cl parted)", "outcome": "A pose that the learned potential had reached from the gas, with springs keeping the precursor whole, reacted as DFT relaxed it. No barrier before that pose was searched for.", "values": [{"quantity": "reaction energy with all the products on the surface, from the layer and the gas apart", "eV": {"r²SCAN+rVV10": -5.15, "optB88-vdW": -4.38, "rev-vdW-DF2": -4.35}, "agreement": "The slab's 3 methods with dispersion agree on the sign, and span 0.80 eV, or 16% of r²SCAN+rVV10's value."}], "states": [{"state": "the products on the surface", "energy_eV": -5.15, "height_of_its_Mo_above_the_undisturbed_layer's_highest_heavy_atom_Å": -2.4, "bonded_neighbours_Å": {"Mo139": "Co88 2.30, Co85 2.84, Co97 3.02, Co87 3.09, Cl140 2.32, Cl143 2.38, Cl142 2.42, Cl141 2.61"}, "bader_charges_e": {"Mo139": 1.33}, "moments_muB": {"cell": 202.33, "Mo139": 1.24}, "work_function_eV": 4.29, "dipole_e_Å": 0.7}], "positions_Å": {"the products on the surface": "Co85 -4.22 8.34 12.07; Co87 -2.30 6.74 12.12; Co91 0.02 7.51 12.09; Co96 2.42 8.32 12.00; Co97 -3.72 10.76 12.00; Co98 -3.25 13.20 12.03; Co102 -1.36 11.55 12.08; Co106 0.49 9.98 12.06; Mo139 -2.41 9.08 14.13; Cl140 -1.09 9.70 15.93; Cl141 -2.86 11.64 14.05; Cl142 -1.88 6.74 14.48; Cl143 -4.68 8.44 14.42; Cl144 1.23 8.60 13.89"}}], "not_searched": ["No further reaction was searched, since in the learned potential the precursor reacts freely with the face itself."], "note_on_the_rates": "The bound precursor hardly leaves at these temperatures, so its metal is taken up however slowly it then reacts.", "rates": {"celsius": [250, 400, 550], "gas_pressure_Pa": 10, "log10_collisions_with_a_site_per_second": [4.1, 4.1, 4.0], "the_whole_molecule": {"vibrations": "estimated", "entropy_of_adsorption_J_per_mol_K_at_400_C_and_1_bar": -193, "desorption": {"log10_prefactor_per_second_at_400_C": 17.9, "arrhenius_activation_energy_eV_at_400_C": {"r²SCAN+rVV10": 4.68, "rev-vdW-DF2": 3.98, "optB88-vdW": 3.99}, "log10_rate_constant_per_second": {"r²SCAN+rVV10": [-27.2, -17.1, -10.7], "rev-vdW-DF2": [-20.5, -11.9, -6.5], "optB88-vdW": [-20.5, -11.9, -6.5], "spread": [6.7, 5.2, 4.2]}}, "log10_share_of_sites_taken_if_it_did_not_react": {"r²SCAN+rVV10": [0.0, 0.0, 0.0], "rev-vdW-DF2": [0.0, 0.0, 0.0], "optB88-vdW": [0.0, 0.0, 0.0], "spread": [0.0, 0.0, 0.0]}}, "reactions": [{"equation": "MoCl₅ → MoCl₄* + Cl*", "vibrations": "from the clean face and estimated", "over_its_transition_state_from_the_bound_molecule": {"log10_prefactor_per_second_at_400_C": 13.2, "log10_rate_constant_per_second": {"r²SCAN+rVV10": [12.6, 12.7, 12.8], "rev-vdW-DF2": ["at once", "at once", 13.2], "optB88-vdW": ["at once", "at once", "at once"]}}, "log10_rate_per_site_per_second_if_it_were_the_only_reaction": {"r²SCAN+rVV10": [4.1, 4.1, 4.0], "rev-vdW-DF2": [4.1, 4.1, 4.0], "optB88-vdW": [4.1, 4.1, 4.0], "spread": [0.0, 0.0, 0.0]}}, {"equation": "MoCl₅ → its products* (Mo–Cl parted)", "note": "No barrier was found on the path to its product, so its rate is an upper limit.", "vibrations": "estimated", "log10_chance_that_a_colliding_molecule_reacts_before_it_leaves": {"r²SCAN+rVV10": [0.0, 0.0, 0.0], "rev-vdW-DF2": [0.0, 0.0, 0.0], "optB88-vdW": [0.0, 0.0, 0.0], "spread": [0.0, 0.0, 0.0]}, "log10_rate_per_site_per_second_if_it_were_the_only_reaction": {"r²SCAN+rVV10": [4.1, 4.1, 4.0], "rev-vdW-DF2": [4.1, 4.1, 4.0], "optB88-vdW": [4.1, 4.1, 4.0], "spread": [0.0, 0.0, 0.0]}}]}}, "run_times": ["annealing of the layer with the learned potential PET-OMat and D3(BJ) (138 atoms): 219 s on 16 vCPUs (Intel Xeon).", "search for the precursor's poses on the layer with the learned potential PET-OMat and D3(BJ) (144 atoms): 494 s on 16 vCPUs (Intel Xeon).", "search for the precursor's reaction in the layer with the learned potential PET-OMat and D3(BJ) (144 atoms): 1,091 s on 16 vCPUs (Intel Xeon).", "r²SCAN+rVV10 relaxation of a molecule in the DFT code, with the learned potential PET-MAD choosing the steps (6 atoms): 102 s on 8 vCPUs (AMD EPYC).", "r²SCAN+rVV10 single point of a molecule in the DFT code, with a search for lower electronic states (6 atoms): 49 s on 8 vCPUs (AMD EPYC).", "r²SCAN+rVV10 relaxation, with the learned potential PET-OMat choosing the steps, 6 runs (138 to 144 atoms): 568 to 1,648 s each on 32 vCPUs (AMD EPYC, Intel Xeon).", "anneals by molecular dynamics, and relaxations with a learned potential, and not DFT, 2 runs (144 atoms): 78 to 148 s each on one shared H100.", "r²SCAN+rVV10 single point, with a search for lower electronic states, 5 runs (138 to 144 atoms): 470 to 1,287 s each on 32 vCPUs (AMD EPYC, Intel Xeon).", "r²SCAN+rVV10 search for a saddle in the DFT code, with the learned potential PET-OMat choosing the steps (144 atoms): 1,999 s on 32 vCPUs (Intel Xeon).", "rev-vdW-DF2 single point, with a search for lower electronic states, 5 runs (138 to 144 atoms): 324 to 2,032 s each on 32 vCPUs (AMD EPYC, Intel Xeon).", "optB88-vdW single point, with a search for lower electronic states, 5 runs (138 to 144 atoms): 333 to 897 s each on 32 vCPUs (AMD EPYC, Intel Xeon).", "rev-vdW-DF2 single point of a molecule in the DFT code, with a search for lower electronic states (6 atoms): 35 s on 8 vCPUs (AMD EPYC).", "optB88-vdW single point of a molecule in the DFT code, with a search for lower electronic states (6 atoms): 52 s on 8 vCPUs (AMD EPYC)."]}